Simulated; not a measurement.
{"formula": "C12H14N2NiO4", "space_group": "C2/c", "property": "band gap and magnetic moments under pressure", "method": {"name": "r²SCAN+rVV10, from cells of slightly less and more volume with the shape and atoms relaxed, at 0 K", "program": "dft", "known_error": "In our tests of r²SCAN on nine mostly stiff crystals without moments, the gap's dE/d ln V was on average 1.0 eV from the measured one and its dE/dP 7 meV per GPa, though a soft crystal's error per GPa can be many times that, and those tests say nothing of a magnet's slopes."}, "notes": ["The remaining notes are on the crystal's structure and ground state.", "Without a U, the gap in r²SCAN+rVV10 of a compound with moments on an open d shell can be several times too narrow.", "r²SCAN+rVV10 can choose the wrong magnetic order, or give one to a crystal that really has none."], "values": {"gap_slope_with_pressure_meV_per_GPa": -149, "gap_slope_with_log_volume_eV": 5.17, "least_direct_gap_slope_with_log_volume_eV": 5.12, "log_moment_slope_with_log_volume": -0.01, "hydrostatic_bulk_modulus_GPa": 34.8}, "structure": {"cell": {"a": 19.021, "b": 6.708, "c": 10.21, "beta": 109.03}, "sites": [["N", "8f", 0.0027, 0.1675, 0.0916], ["H", "8f", 0.0261, 0.2668, 0.0411], ["H", "8f", 0.0312, 0.1112, 0.6878], ["H", "8f", 0.0953, -0.0003, 0.4592], ["H", "8f", 0.1036, 0.2328, 0.5446], ["H", "8f", 0.1071, 0.0523, 0.2074], ["H", "8f", 0.1636, 0.3064, 0.1329], ["H", "8f", 0.2188, 0.381, 0.761], ["Ni", "4e", 0, 0.3505, 0.25], ["C", "8f", 0.0549, 0.0022, 0.6344], ["C", "8f", 0.068, 0.1022, 0.5105], ["C", "8f", 0.1127, 0.4601, 0.8748], ["C", "8f", 0.1836, 0.3521, 0.9397], ["C", "8f", 0.2011, 0.2788, 0.0746], ["C", "8f", 0.2328, 0.3234, 0.8656], ["O", "8f", 0.0554, 0.4219, 0.9078], ["O", "8f", 0.1099, 0.4074, 0.2846]], "relaxed_in": "r²SCAN+rVV10", "starting_structure": "a measured one from the Crystallography Open Database"}, "ground_state": {"method": "r²SCAN+rVV10", "program": "dft", "energy_above_hull_meV_per_atom": 146, "band_gap_eV": 2.55, "magnetic_order": "antiferromagnetic"}, "notes_on_the_results": {"notes": ["With 2% less and more volume (steps of 0.02 in ln V), and the shape and atoms relaxed, in the same magnetic order, the pressure changes by +0.74 and −0.65 GPa, which is a bulk modulus of 34.8 GPa. Each 1% of volume changes a by 0.20%, b by 0.52% and c by 0.43%, and the angles too.", "The r²SCAN+rVV10 gap changes by −106 meV when squeezed and by +101 meV when stretched, so dE/d ln V is 5.17 eV and dE/dP is −148.7 meV per GPa.", "The least direct gap changes by −105 meV when squeezed and by +100 meV when stretched, so its dE/d ln V is 5.12 eV and its dE/dP is −147.2 meV per GPa.", "The integral of the spin density's size, which is 0.06 μB per atom, changes by +0.03% when squeezed and by −0.03% when stretched, so d ln m/d ln V is −0.01."]}, "run_times": {"this_property": ["r²SCAN+rVV10 relaxation in a fixed cell, 9 runs (66 atoms, 72 k-points, spin-polarised): from 2.1 min (4 steps) to 4.7 min (8 steps) on 16 vCPUs (AMD EPYC), summing to 28 min.", "r²SCAN+rVV10 single point with band energies, 3 runs (66 atoms, 72 k-points, spin-polarised): from 70 s to 74 s (both of those: bands at 30 k-points) on 16 vCPUs (AMD EPYC), summing to 3.6 min.", "Together these used 8.4 vCPU-hours."]}}